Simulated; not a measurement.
{"formula": "Y2S3", "space_group": "P2_1/m", "property": "the band gap in the modified Becke–Johnson potential, a semilocal stand-in for a hybrid", "method": {"name": "the mBJ potential, starting from the crystal as relaxed in r²SCAN", "program": "VASP 6.6.1", "run_in": "mBJ", "in_general": "Tran and Blaha's potential (2009) is made for gaps. It is self-consistent on the ground state's structure and magnetic order, without spin–orbit coupling. In our tests against measured gaps, it erred by 0.2 eV without bias for 29 common s–p semiconductors, where r²SCAN was 0.55 too low. mBJ averaged 0.7 too low for wide-gap insulators, 0.4 for empty d shells and 1.3 for copper(I). Open d shells can be far off. VASP gives the potential and its levels, and our own scripts find the band edges.", "caveats": ["The authors of mBJ fitted its two parameters to the measured band gaps of 23 solids, and this crystal may have been among them."]}, "structure": {"cell": {"a": 10.201, "b": 4.033, "c": 17.646, "beta": 98.63}, "sites": [["Y", "2e", 0.013, 0.25, 0.101], ["Y", "2e", 0.3112, 0.25, 0.4798], ["Y", "2e", 0.3126, 0.25, 0.7796], ["Y", "2e", 0.3757, 0.25, 0.0699], ["Y", "2e", 0.6702, 0.25, 0.7185], ["Y", "2e", 0.9513, 0.25, 0.3852], ["S", "2e", 0.1323, 0.25, 0.9687], ["S", "2e", 0.1816, 0.25, 0.3184], ["S", "2e", 0.2306, 0.25, 0.6273], ["S", "2e", 0.4484, 0.25, 0.9248], ["S", "2e", 0.4928, 0.25, 0.2319], ["S", "2e", 0.5491, 0.25, 0.5757], ["S", "2e", 0.7897, 0.25, 0.8687], ["S", "2e", 0.8619, 0.25, 0.2177], ["S", "2e", 0.8844, 0.25, 0.5327]], "relaxed_in": "r²SCAN", "starting_structure": "a measured one from the Crystallography Open Database"}, "values": {"band_gap_in_mBJ_in_eV": 2.18, "excess_of_the_least_direct_gap_over_the_band_gap_in_mBJ_in_eV": 0}, "notes_on_the_results": {"notes": ["Band gap in mBJ, by VASP, on the structure that r²SCAN gave: 2.18 eV, direct, at Γ.", "The potential's strength c, which follows from the cell's mean of |∇ρ|/ρ, is 1.25. Becke and Johnson's own potential has c = 1.", "Band gap in r²SCAN itself, by our DFT code in the ground state: 1.87 eV, direct, at Γ."]}, "run_times": {"this_calculation": ["VASP, mBJ ground state and band-edge search (30 atoms, 16 k-points): 26 min on 16 vCPUs (AMD EPYC)."]}}